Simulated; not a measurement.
{"formula": "K7O2I2Br", "space_group": "I4/mmm", "property": "band gap", "method": {"name": "HSE06, without phonons or spin–orbit coupling, but for the values that name the coupling", "program": "dft", "known_error": "In our tests on 150 semiconductors to which it gave 1 to 4 eV, HSE06 missed the measured gap by 0.3 eV on average, and was up to about 1 eV too narrow in ionic ones."}, "notes": ["The change that spin–orbit coupling makes to the gap is from HSE06 made self-consistent with it."], "structure": {"cell": {"a": 5.188, "c": 27.531}, "sites": [["K", "2a", 0, 0, 0], ["K", "4e", 0, 0, 0.1866], ["K", "8g", 0, 0.5, 0.0914], ["O", "4e", 0, 0, 0.0941], ["I", "4e", 0, 0, 0.3157], ["Br", "2b", 0, 0, 0.5]], "relaxed_in": "r²SCAN+rVV10", "starting_structure": "a calculated one from the Alexandria database"}, "values": {"band_gap_eV": 2.4, "gap_type": "direct", "valence_top_at": "Γ", "conduction_bottom_at": "Γ", "least_direct_gap_eV": 2.4, "band_gap_with_spin_orbit_eV": 2.39, "least_direct_gap_with_spin_orbit_eV": 2.39}, "ground_state": {"method": "r²SCAN+rVV10", "program": "dft", "energy_above_hull_meV_per_atom": 5, "band_gap_eV": 1.56, "band_gap_with_spin_orbit_eV": 1.56, "magnetic_order": "none"}, "run_times": {"this_property": ["HSE06 single point with band energies (12 atoms, 25 k-points, bands at 4 k-points): 23 s on 16 vCPUs (Intel Xeon).", "HSE06 single point (12 atoms, 25 k-points): 8 s on 16 vCPUs (AMD EPYC).", "HSE06+SOC single point (12 atoms, 25 k-points): 36 s on 16 vCPUs (AMD EPYC).", "Together these used 18 vCPU-minutes."]}}